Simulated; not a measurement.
{"formula": "GdRh2Si2", "space_group": "I4/mmm", "property": "relaxed structure and ground state", "method": {"name": "PBEsol", "program": "dft", "in_general": "The crystal is relaxed with density functional theory in a plane-wave PAW code, using PBEsol, a GGA functional, with spin. DFT starts from a learned potential's guess (PET-MAD or PET-OMat) where that lies near the starting structure, and from the starting structure too where the guess goes far. A few collinear magnetic orders are tried wherever a moment survives, and the relaxation keeps the starting symmetry unless such an order lowers it. All this is at 0 K, for perfectly ordered crystals, without zero-point energy, spin–orbit coupling, a Hubbard U or long-range dispersion forces."}, "structure": {"cell": {"a": 4.023, "c": 9.967}, "sites": [["Gd", "2a", 0, 0, 0], ["Rh", "4d", 0, 0.5, 0.25], ["Si", "4e", 0, 0, 0.3774]], "relaxed_in": "PBEsol", "starting_structure": "a calculated one from the Materials Project", "before_relaxation": {"space_group": "I4/mmm", "cell": {"a": 4.054, "c": 10.013}, "sites": [["Gd", "2a", 0, 0, 0], ["Rh", "4d", 0, 0.5, 0.25], ["Si", "4e", 0, 0, 0.3769]]}}, "values": {"volume_Å3_per_atom": 16.13, "density_g_per_cm3": 8.63, "formation_energy_eV_per_atom": -1.168, "band_gap_eV": 0.0, "magnetic_order": "antiferromagnetic", "net_spin_moment_μB_per_formula_unit": 0.0, "largest_atomic_spin_moment_μB": 7.01}, "notes_on_the_results": {"notes": ["Relaxed GdRh₂Si₂: space group I4/mmm, 5 atoms in the primitive cell, 16.13 Å³ per atom, 8.63 g/cm³", "Neighbours: Gd has 8 Si at 3.10 Å and 8 Rh at 3.20 Å. Rh has 4 Si at 2.38 Å, 4 Rh at 2.84 Å and 4 Gd at 3.20 Å. Si has 4 Rh at 2.38 Å, 1 Si at 2.44 Å and 4 Gd at 3.10 Å.", "Formation energy: −1.168 eV per atom, from hcp Gd (space group P6_3/mmc, antiferromagnetic in PBEsol, unlike the real metal), fcc Rh (space group Fm-3m) and Si (space group Fd-3m).", "Magnetism: antiferromagnetic, with no net moment. Spins are parallel out to 5.69 Å, and opposed in all of the Gd–Gd pairs at 5.74 Å and in none at 8.05 Å. The spins form alternating (001) layers, 5.0 Å apart. The moments within atomic spheres, whose radii are about 0.4 of each atom's shortest bond and so grow with it, are Gd ±7.01 μB.", "This is the lowest state found from four collinear starts. On the structure relaxed from parallel spins, rougher runs with fewer k-points give the states these energies in meV per Gd, by the share of Gd–Gd pairs that are opposed: this order (none at 4.02 Å, none at 5.69 Å and all at 5.74 Å), −21; all at 4.02 Å, none at 5.69 Å and half at 5.74 Å, −7.1; parallel, 0; half at 4.02 Å, all at 5.69 Å and half at 5.74 Å, +0.3. With the full k-points, and relaxed only where that promised a gain, this state lies 20 meV per Gd below parallel spins. Relaxing this order promised next to no gain, so its structure is the one to which the parallel start relaxed.", "Band gap (PBEsol): none, so it is a metal. The density of states at the Fermi level, averaged over about 0.1 eV, is 0.33 per eV per atom."]}, "run_times": {"this_calculation": ["PBEsol single point, 10 runs (spin-polarised): from 4 s (5 atoms, 128 k-points) to 20 s (10 atoms, 576 k-points) on 4 vCPUs (AMD EPYC), summing to 85 s.", "PBEsol relaxation (5 atoms, 512 k-points, spin-polarised, 6 steps): 9 s on 4 vCPUs (AMD EPYC).", "PBEsol single point with band energies (10 atoms, 576 k-points, bands at 148 k-points, spin-polarised): 28 s on 16 vCPUs (Intel Xeon).", "Together these used 14 vCPU-minutes."]}}